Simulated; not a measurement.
{"conductor": "NiSi (MnP type)", "space_group": "Pnma (62)", "shape": "a free-standing (010) film", "atoms_in_the_bare_cut's_repeat": "Ni22Si22", "cover_on_the_upper_face": "H", "nominal_thickness_nm_at_r²SCAN's_lattice": 1.84, "series": ["The (010) films of NiSi (MnP type), with H on the upper face", "Covers on the 1.84 nm (010) film of NiSi (MnP type)"], "about": "The ballistic conductance counts the channels that are open along the current, with the atoms at rest. It's the most that this perfect periodic structure could pass, with ideal contacts, and isn't a resistivity: a real line conducts far less once it's longer than a mean free path, and roughness can scatter its surface's states most.", "method": "Plane-wave PAW DFT in VASP, in r²SCAN, PBEsol and RPBE, at 450 eV, with the datasets H, Si and Ni, about 13 Å of vacuum and no dipole correction. The structure is r²SCAN's, and in PBEsol and RPBE it's scaled evenly to that method's own bulk volume, without being relaxed again. The self-consistent run, which gives the work function, has a Gaussian smearing of 0.06 eV, and k-points that span 60 Å or more. In its fixed potential we took the bands and their slopes at 162 k-points in r²SCAN. Our own script then continued each level linearly across its cell of that mesh, found the chemical potential at 300 K, and averaged the number of open channels over the electrons' energies. The bulk's values are calculated likewise, along the same direction. The nominal thickness is that of a layer that holds the conductor's atoms at the bulk's mean volume for an atom. The adsorption energy is over the bare film and half of a molecule of H2, at 0 K and with no zero-point energy, so a negative one binds. 1 fΩ m² is 10⁻¹⁵ Ω m², and one quantum is 77.5 µS.", "structure_found_by": "It's a flat cut through the crystal. It keeps r²SCAN's bulk lattice along its plane, in the shortest repeat. PBEsol relaxed all its atoms, both as cut and from a shaken start with no symmetry. The shaken one ended no lower, to within 12 meV, so r²SCAN then relaxed the other. Longer repeats and other packings weren't searched, so it needn't be the lowest form, and a real film might reconstruct or break up. One H atom in each repeat was then set on the upper face at 6 places in turn, and the whole film was shaken and relaxed in PBEsol. Those ended up to 0.63 eV apart, and r²SCAN relaxed the lowest, in any symmetry that it nearly had and that cost it no energy. It did the same for the next that was over 0.02 eV higher, and this is the lower of the two. Other coverages, other orders and starts beneath the face weren't tried. The cover has one atom in each repeat of the bare film, or 3.5 per nm². It's perfectly ordered, so it changes the bands but scatters nothing. Its atoms lie 5.1 Å apart, in rows that are 5.6 Å apart and run at 0° to [100] and 90° to [001]. r²SCAN's relaxation has 0.1 eV of smearing, and k-points that span 40 Å or more. With those it also tried a start with parallel moments and one with mixed signs. No moment of 0.1 μB stayed that lowers the cell by 3 meV, so the final runs start with no spin.", "tests": "Our sums gave free electrons' exact conductance within 1% in one, two and three dimensions, but they can miscount at a node or a small gap, usually upwards, unless the mesh there is very fine. Several metals' bulk conductances are within about 1% of those that a second code, our DFT code, gave by another method, and CoSi's and CuAl2's within 3%. A finer mesh moved most tested bulks' by at most about 1%. In seven films, of Cu, Ru, Mo, NiAl, MoP, CoSi and NbAs, a cutoff of 600 eV, 5 Å more vacuum, denser k-points or a finer mesh for the bands moved r²SCAN's conductance by at most 1.1%, its excess energy by 0.4% and its work function by 0.03 eV (0.7%). ", "lab_check": "The conductance hasn't been checked against measurements. The work functions missed our check, on 24 clean faces of ten elements, in films of 1.5 nm or more, against Derry, Kern and Worth's recommended values (as arXiv:1902.07811 quotes them). On average r²SCAN's were 0.28 eV (5.9%) off, PBEsol's 0.20 eV (4.2%) and RPBE's 0.41 eV (8.7%), mostly too low, where our mark was 5%. Their changes between faces were 38 to 43% off, against a mark of 35%, though about 89% had the right sign.", "results": {"r²SCAN": {"ballistic_conductance_along": {"[100]": {"in_quanta_of_2e2_over_h_per_nm_of_width": 12.0, "per_area_of_the_cross_section_per_fOhm_m2": 0.505, "the_bulk's_per_fOhm_m2": 0.647, "over_the_bulk's": 0.78, "over_the_bare_film's": 0.828, "quanta_with_the_chemical_potential_shifted_by_eV": {"-0.2": 11.0, "-0.1": 11.5, "+0.1": 12.3, "+0.2": 12.4}, "conductivity_over_the_bulk's_if_all_states_had_one_lifetime": 0.572}, "[001]": {"in_quanta_of_2e2_over_h_per_nm_of_width": 8.28, "per_area_of_the_cross_section_per_fOhm_m2": 0.35, "the_bulk's_per_fOhm_m2": 0.502, "over_the_bulk's": 0.696, "over_the_bare_film's": 0.795, "quanta_with_the_chemical_potential_shifted_by_eV": {"-0.2": 8.2, "-0.1": 8.2, "+0.1": 7.57, "+0.2": 7.44}, "conductivity_over_the_bulk's_if_all_states_had_one_lifetime": 0.403}}, "density_of_states_at_the_chemical_potential_per_eV_and_atom_of_the_conductor": 0.315, "the_bulk's_density_of_states": 0.248, "mean_of_the_two_faces'_work_functions_eV": 4.8, "adsorption_energy_eV_per_atom": -0.53}, "PBEsol": {"lengths_scaled_by": 0.9976, "ballistic_conductance_along": {"[100]": {"in_quanta_of_2e2_over_h_per_nm_of_width": 12.0, "per_area_of_the_cross_section_per_fOhm_m2": 0.506, "the_bulk's_per_fOhm_m2": 0.654, "over_the_bulk's": 0.773, "over_the_bare_film's": 0.823, "quanta_with_the_chemical_potential_shifted_by_eV": {"-0.2": 10.9, "-0.1": 11.5, "+0.1": 12.3, "+0.2": 12.3}, "conductivity_over_the_bulk's_if_all_states_had_one_lifetime": 0.572}, "[001]": {"in_quanta_of_2e2_over_h_per_nm_of_width": 8.35, "per_area_of_the_cross_section_per_fOhm_m2": 0.353, "the_bulk's_per_fOhm_m2": 0.511, "over_the_bulk's": 0.691, "over_the_bare_film's": 0.765, "quanta_with_the_chemical_potential_shifted_by_eV": {"-0.2": 8.26, "-0.1": 8.31, "+0.1": 7.63, "+0.2": 7.55}, "conductivity_over_the_bulk's_if_all_states_had_one_lifetime": 0.399}}, "density_of_states_at_the_chemical_potential_per_eV_and_atom_of_the_conductor": 0.324, "the_bulk's_density_of_states": 0.258, "mean_of_the_two_faces'_work_functions_eV": 4.8, "adsorption_energy_eV_per_atom": -0.48}, "RPBE": {"lengths_scaled_by": 1.0158, "ballistic_conductance_along": {"[100]": {"in_quanta_of_2e2_over_h_per_nm_of_width": 11.7, "per_area_of_the_cross_section_per_fOhm_m2": 0.486, "the_bulk's_per_fOhm_m2": 0.637, "over_the_bulk's": 0.762, "over_the_bare_film's": 0.822, "quanta_with_the_chemical_potential_shifted_by_eV": {"-0.2": 10.8, "-0.1": 11.2, "+0.1": 12.3, "+0.2": 12.0}, "conductivity_over_the_bulk's_if_all_states_had_one_lifetime": 0.552}, "[001]": {"in_quanta_of_2e2_over_h_per_nm_of_width": 8.31, "per_area_of_the_cross_section_per_fOhm_m2": 0.345, "the_bulk's_per_fOhm_m2": 0.49, "over_the_bulk's": 0.705, "over_the_bare_film's": 0.821, "quanta_with_the_chemical_potential_shifted_by_eV": {"-0.2": 8.16, "-0.1": 8.24, "+0.1": 7.67, "+0.2": 7.45}, "conductivity_over_the_bulk's_if_all_states_had_one_lifetime": 0.396}}, "density_of_states_at_the_chemical_potential_per_eV_and_atom_of_the_conductor": 0.351, "the_bulk's_density_of_states": 0.276, "mean_of_the_two_faces'_work_functions_eV": 4.62, "adsorption_energy_eV_per_atom": -0.37}}, "agreement_on_the_conductance_per_area": {"[100]": {"range_across_methods_as_percent_of_their_mean": 4, "it_is": "below the bulk's in every method"}, "[001]": {"range_across_methods_as_percent_of_their_mean": 2, "it_is": "below the bulk's in every method"}}, "inside_the_film": {"about": "In r²SCAN. The shares of the conductance along [100] weigh each state by its projections on the atoms' spheres, which favour d orbitals.", "layers": 11, "spacings_of_the_top_layers_in_the_bulk_and_here_A": [[1.669, 1.528], [1.669, 1.656], [1.669, 1.667]], "the_cover": {"atoms_per_nm2": 3.5, "height_over_the_conductor's_highest_atom_A": 1.34, "bonds_within_1.25_times_its_shortest_A": {"Si": [1.49]}, "percent_of_the_conductance": 0.1}, "percent_of_the_conductance_by_layer_from_the_top": [["Ni2Si2", 10.0], ["Ni2Si2", 8.1], ["Ni2Si2", 8.0], ["Ni2Si2", 8.3], ["Ni2Si2", 8.7], ["Ni2Si2", 9.1], ["Ni2Si2", 9.1], ["Ni2Si2", 8.9], ["Ni2Si2", 8.8], ["Ni2Si2", 9.2], ["Ni2Si2", 11.8]]}, "structure_in_r²SCAN": {"repeat_A": [[5.1166, 0.0, 0.0], [0.0, 5.5713, 0.0]], "currents'_directions": {"[100]": [1.0, 0.0, 0.0], "[001]": [0.0, -1.0, 0.0]}, "atoms_A": [["Si", 3.444, -2.399, 7.57], ["Si", 0.891, -0.374, 7.574], ["Ni", 2.619, 1.058, 7.649], ["Ni", 0.059, -3.835, 7.651], ["Si", 4.18, 0.466, 9.179], ["Si", 1.623, -3.242, 9.177], ["Ni", 5.073, -1.714, 9.179], ["Ni", 2.515, -1.062, 9.187], ["Si", 3.47, -2.324, 10.839], ["Si", 0.909, -0.457, 10.838], ["Ni", 2.592, 1.055, 10.871], ["Ni", 0.036, -3.834, 10.868], ["Si", 4.197, 0.456, 12.518], ["Si", 1.637, -3.237, 12.518], ["Ni", 5.066, -1.73, 12.517], ["Ni", 2.507, -1.051, 12.515], ["Si", 3.468, -2.322, 14.18], ["Si", 0.91, -0.463, 14.184], ["Ni", 2.592, 1.052, 14.175], ["Ni", 0.035, -3.836, 14.179], ["Si", 4.191, 0.466, 15.844], ["Si", 1.637, -3.252, 15.847], ["Ni", 5.073, -1.734, 15.853], ["Ni", 2.515, -1.053, 15.849], ["Si", 3.463, -2.336, 17.51], ["Si", 0.906, -0.457, 17.511], ["Ni", 2.595, 1.048, 17.516], ["Ni", 0.034, -3.837, 17.515], ["Si", 4.191, 0.459, 19.185], ["Si", 1.631, -3.252, 19.181], ["Ni", 5.063, -1.737, 19.163], ["Ni", 2.51, -1.057, 19.161], ["Si", 3.461, -2.315, 20.854], ["Si", 0.913, -0.463, 20.823], ["Ni", 2.59, 1.047, 20.837], ["Ni", 0.031, -3.844, 20.844], ["Si", 4.206, 0.388, 22.497], ["Si", 1.625, -3.211, 22.476], ["Ni", 5.068, -1.721, 22.475], ["Ni", 2.48, -1.06, 22.533], ["Si", 3.471, -2.43, 24.042], ["Si", 0.904, -0.404, 24.184], ["Ni", 2.63, 1.061, 23.944], ["Ni", 0.067, -3.855, 23.922], ["H", 0.703, 4.538, 25.524]]}, "run_times": ["r²SCAN relaxation of a bulk crystal, in VASP, 2 runs (8 atoms): 88 to 351 s each on 16 vCPUs (AMD EPYC).", "r²SCAN bands of a bulk crystal, in VASP (8 atoms): 718 s on 32 vCPUs (AMD EPYC).", "PBEsol relaxation of a bulk crystal, in VASP, which ended unfinished (8 atoms): 273 s on 16 vCPUs (AMD EPYC).", "PBEsol relaxation of a bulk crystal, in VASP (8 atoms): 122 s on 16 vCPUs (AMD EPYC).", "PBEsol bands of a bulk crystal, in VASP (8 atoms): 364 s on 32 vCPUs (AMD EPYC).", "RPBE relaxation of a bulk crystal, in VASP, which ended unfinished (8 atoms): 314 s on 16 vCPUs (AMD EPYC).", "RPBE relaxation of a bulk crystal, in VASP (8 atoms): 87 s on 16 vCPUs (AMD EPYC).", "RPBE bands of a bulk crystal, in VASP (8 atoms): 421 s on 32 vCPUs (AMD EPYC).", "PBEsol relaxation of a film, in VASP, 10 runs (44 to 45 atoms): 574 to 6,446 s each on 32 vCPUs (AMD EPYC, Intel Xeon).", "r²SCAN relaxation of a film, in VASP, 3 runs (44 to 45 atoms): 1,461 to 6,001 s each on 32 vCPUs (AMD EPYC).", "r²SCAN single point of a film, in VASP, 7 runs (44 to 45 atoms): 1,437 to 7,347 s each on 32 vCPUs (AMD EPYC, Intel Xeon).", "r²SCAN bands of a film, in VASP, 2 runs (44 to 45 atoms): 4,770 to 11,890 s each on 32 vCPUs (AMD EPYC).", "r²SCAN single point of a bulk crystal, in VASP (8 atoms): 231 s on 16 vCPUs (AMD EPYC).", "PBEsol bands of a film, in VASP, 2 runs (44 to 45 atoms): 2,413 to 6,181 s each on 32 vCPUs (AMD EPYC, Intel Xeon).", "PBEsol single point of a bulk crystal, in VASP (8 atoms): 307 s on 16 vCPUs (AMD EPYC).", "RPBE bands of a film, in VASP, 2 runs (44 to 45 atoms): 2,419 to 5,975 s each on 32 vCPUs (AMD EPYC).", "RPBE single point of a bulk crystal, in VASP (8 atoms): 152 s on 16 vCPUs (AMD EPYC).", "r²SCAN relaxation of a molecule, in VASP, 2 runs (2 atoms): 26 to 31 s each on 16 vCPUs (AMD EPYC).", "r²SCAN single point of a molecule, in VASP (2 atoms): 12 s on 16 vCPUs (AMD EPYC).", "PBEsol single point of a film, in VASP (44 atoms): 927 s on 32 vCPUs (Intel Xeon).", "PBEsol relaxation of a molecule, in VASP, 2 runs (2 atoms): 6 to 11 s each on 16 vCPUs (AMD EPYC, Intel Xeon).", "PBEsol single point of a molecule, in VASP (2 atoms): 7 s on 16 vCPUs (AMD EPYC).", "RPBE single point of a film, in VASP (44 atoms): 2,502 s on 32 vCPUs (AMD EPYC).", "RPBE relaxation of a molecule, in VASP, 2 runs (2 atoms): 6 to 25 s each on 16 vCPUs (AMD EPYC).", "RPBE single point of a molecule, in VASP (2 atoms): 8 s on 16 vCPUs (AMD EPYC)."]}